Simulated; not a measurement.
{"formula": "Ta3.75Nb1.25Si3", "space_group": "I4/mcm", "property": "random alloy", "of": {"alloy": "(Ta1-xNbx)5Si3", "x": 0.25}, "method": {"name": "r²SCAN on a special quasirandom cell of 64 atoms, at 0 K and without the entropy of mixing", "program": "The DFT code, and icet 4.0 for the arrangement", "known_error": "We have no test on such alloys, and in our tests on eight alloys of two metals, the mixing energy missed the measured or fitted one by 17 meV per atom on average, and by 48 in Cu–Au."}, "notes": ["Neither end member was found to have moments, and the cell was calculated without spin.", "Nb is spread evenly over 2 kinds of site, though real atoms may prefer one.", "The formation energy is relative to bcc Ta, bcc Nb and diamond Si."], "values": {"mixing_energy_meV_per_atom": -1.2, "interaction_parameter_eV_per_shared_site": -0.01, "formation_energy_eV_per_atom": -0.687, "density_g_per_cm3": 11.5, "volume_Å3_per_atom": 15.86, "volume_above_vegards_law_percent": 0.0}, "structure": {"cell": {"a": 6.542, "c": 11.861}, "sites": [[{"Ta": 0.75, "Nb": 0.25}, "4c", 0, 0, 0], [{"Ta": 0.75, "Nb": 0.25}, "16l", 0.1654, 0.6654, 0.1495], ["Si", "4a", 0, 0, 0.25], ["Si", "8h", 0.3706, 0.8706, 0]], "relaxed_in": "r²SCAN", "starting_structure": "one between the relaxed Ta5Si3 and Nb5Si3, both begun in the structure of Ta5Si3, which is a measured one from the Crystallography Open Database"}, "ground_state": {"method": "r²SCAN", "program": "dft", "energy_above_hull_meV_per_atom": 2}, "notes_on_the_results": {"notes": ["Among measured and predicted phases the hull is of Ta5Si3 (I4/mcm) and TaNb4Si3 (I4/mcm), and lies 3 meV per atom below the end members in this structure, from which the mixing energy is taken.", "The mixing energy takes the end members on the cell's own k-points, and would be −1.4 meV per atom with them on their usual meshes. In our tests on small cells of metals, the k-points left errors of up to 4 meV per atom in the mixing energy.", "The structure is the supercell's average, in Ta5Si3's symmetry, and the atoms lie up to 0.02 Å from its sites. A learned potential took the relaxation's first steps, and DFT finished it."]}, "run_times": {"this_property": ["r²SCAN single point, 4 runs (16 atoms): from 9 s (36 k-points, spin-polarised) to 16 s (147 k-points, spin-polarised, light settings) on 4 vCPUs (AMD EPYC), summing to 50 s.", "r²SCAN single point (16 atoms, 432 k-points): 8 s on 16 vCPUs (AMD EPYC).", "r²SCAN relaxation, 2 runs (16 atoms): 9 s (144 k-points, 5 steps) and 10 s (432 k-points, 3 steps) on 16 vCPUs (AMD EPYC).", "r²SCAN single point with band energies (16 atoms, 200 k-points, bands at 90 k-points): 10 s on 16 vCPUs (AMD EPYC).", "r²SCAN single point with density of states (16 atoms, 75 k-points, 600-point k-mesh for the density of states): 9 s on 16 vCPUs (AMD EPYC).", "r²SCAN+SOC single point with density of states (16 atoms, 75 k-points, 600-point k-mesh for the density of states): 17 s on 16 vCPUs (AMD EPYC).", "The learned potential PET-MAD, first guess at the structure, which DFT may not use (16 atoms): 11 s on 4 vCPUs (AMD EPYC).", "r²SCAN single point, 4 runs (16 atoms): from 8 s (147 k-points, light settings) to 23 s (147 k-points, spin-polarised, light settings) on 4 vCPUs (AMD EPYC), summing to 54 s.", "r²SCAN single point, 4 runs: from 6 s (16 atoms, 432 k-points) to 3.6 min (64 atoms, 120 k-points) on 16 vCPUs (AMD EPYC), summing to 5.2 min.", "r²SCAN relaxation, 2 runs: 9 s (16 atoms, 144 k-points, 5 steps) and 2.6 min (64 atoms, 48 k-points, 4 steps) on 16 vCPUs (AMD EPYC).", "r²SCAN single point with band energies (16 atoms, 200 k-points, bands at 90 k-points): 12 s on 16 vCPUs (AMD EPYC).", "The learned potential PET-MAD, relaxations of the shaken end members, with the choice of their supercell, 2 runs: 39 s (64 atoms) and 63 s (128 atoms) on 4 vCPUs (AMD EPYC).", "HSE06 single point with band energies, 2 runs (16 atoms, 75 k-points, bands at 8 k-points): 29 to 32 s each on 16 vCPUs (AMD EPYC).", "icet and the learned potential PET-MAD, search for a special quasirandom structure, and its relaxation to start DFT from (64 atoms): 38 s on 4 vCPUs (AMD EPYC).", "Together these used 3.0 vCPU-hours.", "Of these, the runs added for a random alloy's supercell (methods run: r²SCAN, a learned potential, HSE06) used 2.9 vCPU-hours.", "A calculation may also rest on runs that weren't added for it.", "Its runs, timed or not, include those on its pure end members."]}}